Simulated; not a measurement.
{"step": "Ru(CH2CHCH2)2* + O* → Ru(CH2CHCH2)* + CH2CHCH2O*", "face": "Ru(0001)", "about": "Part of a network of reactions for the thermal atomic layer deposition of Ru on itself. The slab was cut from the crystal at rev-vdW-DF2's lattice (a = 2.711, c = 4.276 Å), and is 6.4 Å thick, with its lowest 50% of atoms held. In rev-vdW-DF2's tests of this slab with Cl, CO and an adatom, a finer k-mesh than the energies' moved an energy of adsorption by up to 0.01 eV (0.5%), a wider cell (where the site was the same) by 0.01 eV (0.6%), and more held layers by 0.07 eV (3.3%), where the percentages are of those energies' mean size.", "method": "Plane-wave PAW DFT in our DFT code. rev-vdW-DF2 made the structures and vibrations, from starts that learned potentials proposed, and r²SCAN+rVV10, optB88-vdW and RPBE are single points on those structures. optB88-vdW is close kin to rev-vdW-DF2, so their agreement shows little, and RPBE has no dispersion, so it binds large fragments too weakly. A star marks what is adsorbed. Each fragment is alone in its cell on a clean face, where a film that grows is crowded and rough. Energies are electronic, with no zero-point energy unless they say so. The slab is Ru64, with its lowest 32 atoms held, in a cell of 1.02 nm² by 25 Å, with a dipole correction. Its k-mesh is 2×2 shifted for structures and 3×3 shifted for energies, which are extrapolated from a Gaussian smearing of 0.2 eV. Each energy had a search for lower electronic states. rev-vdW-DF2's also tested for a magnet, and the other methods have spin only where it found one. Wavenumbers are with the slab held still, so by the reduced mass the stretch of a bond to one of its atoms is too low, by up to about half where that atom is much the lighter. Reactants and products are each at their lowest found, and apart, from runs that aren't among those timed here. Atoms count as bonded within 1.22 times the sum of their covalent radii plus 0.1 Å, and hollows of different stacking aren't told apart.", "search": "The learned potential PET-MAD began 64 scans, and refined the lowest. Another learned potential climbed from 32 copies of the lowest tops. A second search began from a low pose of Ru(CH2CHCH2)2* that DFT had relaxed. DFT tried 6 of the lowest paths, and a lower one may exist. Moves between sites and conformers are taken to be faster than the step. One calculator jumped between all these structures, which is the likely cause of any warning on its trajectory's energy.", "known_errors": ["Against 15 barriers of small molecules on Ru, Rh, Ir and NiAl, derived from measurements (three are those of functionals that match molecular beams, one of them RPBE), the mean absolute error was 0.41 eV (46% of the mean size) in rev-vdW-DF2, 0.50 (55%) in r²SCAN+rVV10, 0.35 (39%) in optB88-vdW and 0.16 (18%) in RPBE. On average rev-vdW-DF2 put the 7 from the gas 0.56 eV (77%) too low, the 5 splittings on the surface 0.29 eV (31%) too low and the 3 recombinations 0.28 eV (22%) too high. In rev-vdW-DF2, 29 differences between them of over 0.2 eV (0.87 on average) were 58% off, and 86% had the right sign. So rev-vdW-DF2 missed our pass mark (0.2 eV and 25%, with differences under 50% off and 85% right in sign). RPBE met it. Trends between faces are barely tested. No measured case had a halogen, a precursor or a large ligand, or was on Mo or a silicide.", "In all 26 whole reactions that were checked against tabulated enthalpies (of metal halides, carbonyls and RuO₄), all four methods put the way from the gaseous precursor to the film too far uphill, by a mean 1.6 to 1.9 eV a molecule (47% to 57% of the mean size). Their spread doesn't show this error, and how it's shared among the steps is unknown.", "A random 162 steps were searched again on PET-MAD alone, about three times as hard and from another seed. In rev-vdW-DF2 its top was over 0.1 eV lower (about 14% of a typical barrier) in 24, and that much higher in 11. Only 10 of the lower ones were converged saddles that lead to the products, and those were at most 0.5 eV lower.", "As a test of the program alone, VASP made r²SCAN+rVV10 single points on the same structures for 1099 steps of smaller fragments without spin. Its barriers differed from our DFT code's by a mean 0.004 eV (0.6% of their mean size), and by at most 0.03."], "outcome": "The top is a saddle that was converged on DFT's forces, with a negative curvature along its mode. DFT relaxations from its two sides gave the structures before and after it. Those could stop at 0.05 eV/Å, so either may be a shelf and no true minimum. It's the highest point of a path of several stages, not all of which DFT followed.", "top_above_the_reactants_eV": {"r²SCAN+rVV10": 2.82, "optB88-vdW": 2.18, "RPBE": 1.91}, "reaction_energy_eV": {"rev-vdW-DF2": 0.84, "r²SCAN+rVV10": 1.01, "optB88-vdW": 0.73, "RPBE": 0.26, "range": "0.75 eV, 106% of their mean size (0.28 eV without RPBE)", "signs": "agree"}, "rates": {"about": "By transition-state theory, at kT/h over the highest in free energy of the top and the two sides, with no tunnelling, diffusion or count of equivalent paths. Where two fragments meet, a constant is per site, and is to be multiplied by both coverages. The adsorbate's atoms vibrate harmonically on a rigid slab, with imaginary modes and those under 50 cm⁻¹ raised to that, which understates the entropy of what is loosely bound.", "°C": [200, 300, 400], "forward": {"rev-vdW-DF2_zero_point_change_to_the_top_eV": 0.06, "rev-vdW-DF2_prefactor_over_the_top_at_300_°C_per_s": "5.1e+13", "log10_rate_constant_per_s": {"rev-vdW-DF2": [-13.1, -8.3, -5.0], "r²SCAN+rVV10": [-17.1, -11.6, -7.8], "optB88-vdW": [-10.3, -6.0, -3.0], "RPBE": [-7.4, -3.7, -1.0], "range": [9.7, 7.9, 6.8], "range_without_RPBE": [6.8, 5.6, 4.8]}}, "backward": {"rev-vdW-DF2_zero_point_change_to_the_top_eV": -0.06, "rev-vdW-DF2_prefactor_over_the_top_at_300_°C_per_s": "7.3e+12", "log10_rate_constant_per_s": {"rev-vdW-DF2": [-3.7, -0.7, 1.4], "r²SCAN+rVV10": [-5.9, -2.5, -0.2], "optB88-vdW": [-2.0, 0.6, 2.5], "RPBE": [-4.2, -1.1, 1.0], "range": [3.9, 3.1, 2.7], "range_without_RPBE": [3.9, 3.1, 2.7]}}}, "in_rev-vdW-DF2": {"apart": {"Ru(CH2CHCH2)2*": "Ru to 4 Ru; C to 3 Ru; C to 1 Ru (×4)", "O*": "O to 3 Ru", "Ru(CH2CHCH2)*": "Ru to 3 Ru", "CH2CHCH2O*": "C to 3 Ru; C to 1 Ru; O to 2 Ru"}, "along_the_path": {"before": {"eV_against_the_top_on_the_structures_mesh": -1.52, "parting_Ru1–C10_Å": 2.12, "forming_C10–O18_Å": 3.1, "bonded": "Ru to 3 Ru; C to 1 Ru (×2); O to 3 Ru"}, "top": {"eV_against_the_top_on_the_structures_mesh": 0.0, "parting_Ru1–C10_Å": 3.17, "forming_C10–O18_Å": 1.95, "bonded": "Ru to 3 Ru; C to 1 Ru; O to 3 Ru"}, "after": {"eV_against_the_top_on_the_structures_mesh": -0.73, "parting_Ru1–C10_Å": 3.01, "forming_C10–O18_Å": 1.44, "bonded": "Ru to 3 Ru; C to 1 Ru; O to 3 Ru"}}, "at_the_top": {"bonds_to_the_slab_Å": {"Ru1–Ru(s)": [2.65, 2.7], "C15–Ru(s)": [2.21], "O18–Ru(s)": [2.05, 2.05, 2.05]}, "own_bonds_Å": {"Ru1–C2": 2.21, "Ru1–C5": 2.15, "C2–C5": 1.42, "Ru1–C7": 2.15, "C5–C7": 1.43, "Ru1–C13": 2.31, "C10–C13": 1.41, "C13–C15": 1.48}, "bader_charge_e": -0.71, "bader_charges_e": {"Ru1": 0.38, "C2": -0.12, "C5": -0.1, "C7": -0.15, "C10": 0.09, "C13": -0.13, "C15": -0.17, "O18": -0.85}, "work_function_eV": {"clean": 5.3, "with_it": 4.21}, "d_band_centre_of_the_bonded_atoms_when_clean_eV": -1.46, "largest_move_of_a_slab_atom_Å": 0.1, "wavenumbers_cm-1": "463i 48 65 100 105 120 132 157 178 204 285 324 331 344 370 393 397 425 459 525 563 637 696 718 812 882 889 894 899 915 953 977 990 1028 1092 1163 1173 1195 1321 1366 1377 1432 1448 1454 2884 2953 2985 2994 3000 3012 3023 3081 3083 3110", "structure_Å": "Ru1 0.00 0.00 2.11; C2 -1.79 0.34 3.35; H3 -2.64 -0.07 2.78; H4 -1.96 1.35 3.75; C5 -0.88 -0.53 4.01; H6 -0.32 -0.20 4.89; C7 -0.50 -1.71 3.30; H8 -1.27 -2.29 2.76; H9 0.34 -2.31 3.66; C10 2.40 1.82 3.11; H11 3.02 2.72 3.08; H12 2.82 0.97 3.65; C13 1.00 1.91 2.95; H14 0.44 1.42 3.77; C15 0.38 3.09 2.30; H16 -0.66 3.25 2.61; H17 0.98 4.00 2.46; O18 3.00 1.41 1.30; Ru(s) 1.60 0.55 0.08; Ru(s) 0.33 -1.70 0.04; Ru(s) -1.11 0.58 0.02; Ru(s) 0.25 2.96 0.09; Ru(s) 4.39 0.57 0.05; Ru(s) 3.02 3.01 0.03"}}, "run_times": ["a search for a fragment's poses with the learned potential PET-MAD (81 atoms): 751 s on 16 vCPUs (AMD EPYC).", "a search for a step's saddles with the learned potential PET-MAD, 2 runs (82 atoms): 4,524 to 5,936 s each on 16 vCPUs (Intel Xeon).", "rev-vdW-DF2 search for a saddle and its ends in our DFT code, with the learned potential PET-MAD choosing the steps, 2 runs (82 atoms): 1,236 to 3,312 s each on 16 vCPUs (AMD EPYC, Intel Xeon).", "rev-vdW-DF2 relaxation of a slab in our DFT code (64 atoms): 29 s on 16 vCPUs (AMD EPYC).", "rev-vdW-DF2 single point on a slab in our DFT code, with a search for lower electronic states, 3 runs (64 to 82 atoms): 18 to 621 s each on 16 vCPUs (AMD EPYC, Intel Xeon).", "r²SCAN+rVV10 single point on a slab in our DFT code, with a search for lower electronic states, 2 runs (64 to 82 atoms): 115 to 175 s each on 16 vCPUs (AMD EPYC).", "optB88-vdW single point on a slab in our DFT code, with a search for lower electronic states, 2 runs (64 to 82 atoms): 35 to 63 s each on 16 vCPUs (AMD EPYC).", "RPBE single point on a slab in our DFT code, with a search for lower electronic states, 2 runs (64 to 82 atoms): 31 to 37 s each on 16 vCPUs (AMD EPYC).", "searches for saddles and their ends with a learned potential, and not DFT (82 atoms): 23 s on one shared H100.", "rev-vdW-DF2 relaxation of a held top in our DFT code, with the learned potential PET-MAD choosing the steps (82 atoms): 97 s on 16 vCPUs (AMD EPYC).", "rev-vdW-DF2 force constants of an adsorbate by finite differences in our DFT code, 3 runs (82 atoms): 524 to 646 s each on 16 vCPUs (AMD EPYC, Intel Xeon)."]}